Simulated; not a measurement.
{"formula": "RbK2Mg2Cl7", "space_group": "I4/mmm", "property": "spin–orbit splittings at the band edges", "method": {"name": "r²SCAN with spin–orbit coupling", "program": "dft", "known_error": "In our tests on 11 semiconductors with no atom heavier than tellurium, r²SCAN's split-off energies were typically 5% under the measured ones (in Carrier and Wei, arXiv:cond-mat/0403409), while its gaps are usually too narrow, and its spin splittings have had only one test against measurement (Sakano et al., arXiv:1205.3005)."}, "notes": ["The bands, and so the gap, were made self-consistent with spin–orbit coupling, with no atom moved.", "The crystal has an inversion, which with time reversal keeps every level twofold, so no band's spins are split.", "Coordinates of k are in the reciprocal axes of the conventional cell.", "The remaining notes are on the crystal's structure and ground state.", "The gap of a halide in r²SCAN+rVV10 is typically 25 to 35% too narrow, by our tests."], "structure": {"cell": {"a": 4.938, "c": 25.345}, "sites": [["Rb", "2a", 0, 0, 0], ["K", "4e", 0, 0, 0.1824], ["Mg", "4e", 0, 0, 0.3998], ["Cl", "2b", 0, 0, 0.5], ["Cl", "4e", 0, 0, 0.303], ["Cl", "8g", 0, 0.5, 0.0973]], "relaxed_in": "r²SCAN+rVV10", "starting_structure": "a calculated one from the Alexandria database"}, "values": {"r²SCAN_gap_without_the_coupling_eV": 5.62, "r²SCAN_gap_with_the_coupling_eV": 5.62, "valence_top_at": "zone-boundary point k = (0.5, 0.5, 0)", "conduction_bottom_at": "Γ", "valence_spin_splitting_meV": 0, "valence_spin_splitting_coefficient_α_eV_Å": 0, "conduction_spin_splitting_meV": 0, "conduction_spin_splitting_coefficient_α_eV_Å": 0}, "ground_state": {"method": "r²SCAN+rVV10", "program": "dft", "energy_above_hull_meV_per_atom": 7, "magnetic_order": "none"}, "notes_on_the_results": {"notes": ["Without the coupling, neither edge is a threefold level that lies clear of the other bands, so no split-off energy is given."]}, "run_times": {"this_property": ["r²SCAN single point, 2 runs (12 atoms): 6 s (49 k-points) and 9 s (128 k-points) on 4 vCPUs (Intel Xeon).", "r²SCAN single point with band energies, 2 runs (12 atoms, 49 k-points): 12 s (bands at 49 k-points) and 23 s (bands at 14 k-points) on 4 vCPUs (Intel Xeon).", "r²SCAN+SOC single point with band energies (12 atoms, 49 k-points, with a search for the band edges over many further k-points): 25 s on 16 vCPUs (Intel Xeon).", "Together these used 10 vCPU-minutes."]}}